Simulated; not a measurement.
{"formula": "Fe2Pt9Ag", "space_group": "P4/mmm", "property": "magnetic ground state among collinear orders", "method": {"name": "r²SCAN", "program": "dft", "known_error": "On metals of V to Ni other than oxides and halides in our tests, it told rightly whether a magnet has a net moment or is an antiferromagnet in 82 of 96, made strong magnets' net moments 14% too large on average, and gave moments to 13 of 22 that have no magnetic order. Its competing phases and elements may have used any of our builds. Put on one zero, their energies agreed within 0.13 meV per atom in nine of ten, but about one magnetic run in fifty ended in another state."}, "notes": ["The moments are spins alone, and a site's is that within a sphere whose radius is about 0.4 of its atom's shortest bond.", "A label such as Pt1 counts that element's sites, in the structure's order.", "The values with spin–orbit coupling rest on a further run, with no atom moved and the spins started along c. All the others leave it out.", "Moments that are too large can reverse the polarisation's sign, as they do in iron.", "r²SCAN puts the magnetic metals Cr, Fe and Co too low in energy beside many of their compounds, so one that has been made can seem unstable, most of all where that element is among its competing phases.", "In our tests r²SCAN made most magnetic metals' net moments too large, a few by over half. A weak moment can be several times too large, and even a large one may not be real."], "caution": "Some of these results are doubtful; see the notes after them.", "structure": {"cell": {"a": 3.918, "c": 11.723}, "sites": [["Fe", "2g", 0, 0, 0.3314], ["Pt", "1c", 0.5, 0.5, 0], ["Pt", "2e", 0, 0.5, 0.5], ["Pt", "2h", 0.5, 0.5, 0.3375], ["Pt", "4i", 0, 0.5, 0.1756], ["Ag", "1a", 0, 0, 0]], "relaxed_in": "r²SCAN", "starting_structure": "a calculated one from the Alexandria database"}, "values": {"magnetic_order": "ferromagnetic", "kind_of_order_is_decided_in_this_method": true, "net_moment_μB_per_formula_unit": 9.69, "magnetisation_T": 0.63, "site_moments_μB": {"Fe": 3.55, "Pt1": 0.21, "Pt2": 0.39, "Pt3": 0.35, "Pt4": 0.31}, "spin_polarisation_at_fermi_level_percent": -4, "with_spin_orbit": {"sizes_of_spin_moments_μB": {"Fe": 3.55, "Pt": {"from": 0.18, "to": 0.36}}, "net_spin_moment_μB_per_formula_unit": 9.42}, "without_it_on_the_same_k_points": {"sizes_of_spin_moments_μB": {"Fe": 3.57, "Pt": {"from": 0.19, "to": 0.38}}, "net_spin_moment_μB_per_formula_unit": 9.57}, "list_of_orders": [{"order": "parallel spins", "energy_meV_per_magnetic_atom": 0}, {"order": "spins opposed in none of the Fe–Fe pairs at 3.92 Å, all at 3.95 Å and none at 7.75 Å", "energy_meV_per_magnetic_atom": 26}, {"order": "spins opposed in none of the Fe–Fe pairs at 3.92 Å, none at 3.95 Å and all at 7.75 Å", "energy_meV_per_magnetic_atom": 37}, {"order": "spins opposed in half of the Fe–Fe pairs at 3.92 Å, all at 3.95 Å and all at 7.75 Å", "energy_meV_per_magnetic_atom": 48}, {"order": "spins opposed in all of the Fe–Fe pairs at 3.92 Å, none at 3.95 Å and none at 7.75 Å", "energy_meV_per_magnetic_atom": 72}]}, "ground_state": {"method": "r²SCAN", "program": "dft", "energy_above_hull_meV_per_atom": 20}, "notes_on_the_results": {"notes": ["By their coarse meshes of k-points, the list's energies can be several meV off.", "The polarisation is averaged over about 0.1 eV, and is negative since it favours the minority spin.", "This is the lowest state found from 15 collinear starts. The list's distances and energies, per Fe, are from rougher runs with fewer k-points, on the structure relaxed from parallel spins. With the two compared states relaxed and with the full k-points, the best other state lies 23 meV per Fe higher. The list leaves out further states, from +52 up."]}}